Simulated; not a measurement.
{"material": "amorphous SiO₂/largely crystalline HfO₂ with an oxide layer of 75% Th and 25% Ge", "family": "dipole layers between amorphous silica and largely crystalline hafnia", "design": {"dopant": "Ge", "codopant": "Th", "share": 75}, "added_cations_1e14_per_cm2": {"Ge": 1.81, "Th": 5.44}, "method": "Learned potentials made this structure. NEP89 quenched the two films, and PET-MAD relaxed them, and then, with every mass set to 25 u, melted the middle of the stack at 5000 K, held it at 3200 K for 4.5 ps, cooled it to 1400 K in 9 ps and then to 100 K, and relaxed it. r²SCAN at 500 eV (PAW, Γ point, dipole correction) then relaxed it for up to 12 steps, towards 0.12 eV/Å. Atoms tagged 0 stayed where the potentials put them, and those tagged 2 moved as one body. The undoped stacks' and crystalline oxides' values were calculated beforehand in the DFT code, with the same PAW files. A threshold shift is the vacuum step of a blank, which is the same stack with a layer of HfO₂, less this stack's.", "check_against_measurements": "This method missed its check: for six elements, differences between mean shifts were 0.32 V off, where 0.25 was allowed and predicting no change gives 0.44. That supports a large change's direction, and not its size. The other quantities are unchecked. No measured shift was compared for Ge. No measured shift was compared for Th.", "limits": "There is no silicon channel, gate metal or fixed charge, and the layer was put at the interface by hand. The potentials have no explicit long-range electrostatics. PET-MAD's energies favour large dipoles more than r²SCAN's do, so it probably exaggerates differences between layers. The slab's free faces can set its gap. The melt's height is fixed by an assumed volume for each oxide, which the added thickness mostly repeats.", "note": "This is one small glass. Its step scatters from glass to glass by 0.6 to 1.2 V, depending on the layer, so only the mean of many is a prediction. A state's shares are as the DFT code divides it among the atoms, and another division would give other shares.", "zero_of_the_shifts": "The blank only adds HfO₂ to HfO₂, which should shift nothing, yet its vacuum step lies 0.26 ± 0.05 V from that of the stack with no layer, for an unknown cause. So the zero of these shifts is unsure by about that much, and those from the blank were mostly more negative than the measured ones.", "threshold_shift_of_all_cells_V": {"mean": -0.305, "standard_error": 0.062, "cells": 126, "mean_from_the_stack_with_no_layer": -0.036}, "r2SCAN": {"vacuum_step_hafnia_less_silica_eV": -1.778, "slab_gap_eV": 3.637, "highest_filled_state_shares": {"O": 0.92, "Si": 0.01, "Hf": 0.03, "Th": 0.03, "Ge": 0.0}, "lowest_empty_state_shares": {"O": 0.39, "Si": 0.0, "Hf": 0.61, "Th": 0.0, "Ge": 0.0}, "threshold_shift_V": 0.133, "largest_force_left_eV_per_angstrom": 0.422, "dopants": {"Ge": {"effective_coordination_number": 3.98, "oxygen_bond_angstrom": 1.752, "share_of_its_oxygens_on_Si": 0.12, "share_of_its_oxygens_on_Hf": 0.75}, "Th": {"effective_coordination_number": 5.62, "oxygen_bond_angstrom": 2.34, "share_of_its_oxygens_on_Si": 0.29, "share_of_its_oxygens_on_Hf": 0.68}}, "Si_O_Si_bridges": 44, "oxygens_on_one_Si": 8, "O_O_bonds": 0}, "structure_from_the_learned_potentials": {"cell_angstrom": [10.5, 10.5, 29.0], "elements": "O Si Si O O Si Si O O Si O O Si O O O O O Si O O O O O O O O O Si O O Si O O O Si Si O O O Si O O O Si O O Si O O Si Si Si O Si O O O O Si O O Si Si Si O Si Si O O O O O O Hf O Hf Hf O O O O Hf Hf O Hf O O O O O O Hf Hf O O Hf Hf O O Hf O O Hf Hf O O O O Hf Hf O O Hf O O Hf O O O O O Hf O O Hf O Hf O Hf O O O O Hf O O O Hf O O O O Hf O O O O O O O O Th Th Ge Th O Th O O O Th O O O Ge Th O", "tags": "011101000001011010001111010101010000000011110111101000111001010111011001112211222121221112221211221122122221111211211122121212111222221211221121111111111111111111111111", "positions_angstrom": [[0.079, 10.281, 7.388], [6.54, 4.781, 11.354], [5.91, 7.787, 11.712], [0.694, 3.444, 9.495], [1.404, 2.57, 7.184], [7.074, 3.16, 8.88], [5.028, 10.358, 6.752], [2.867, 2.865, 5.074], [10.083, 4.404, 7.408], [9.795, 4.608, 5.796], [2.537, 8.238, 8.156], [8.576, 2.972, 9.494], [1.362, 2.436, 5.563], [0.378, 9.916, 12.451], [4.413, 0.522, 10.744], [9.0, 10.304, 5.229], [6.52, 8.096, 10.229], [5.268, 10.115, 8.331], [1.043, 3.939, 7.984], [8.203, 4.44, 5.445], [8.6, 9.171, 8.817], [6.646, 8.739, 12.851], [10.381, 2.416, 11.687], [0.641, 8.986, 9.8], [4.459, 1.349, 6.449], [1.169, 7.695, 11.826], [0.972, 0.906, 5.172], [7.05, 0.019, 10.39], [0.024, 10.211, 5.75], [0.036, 5.643, 12.512], [4.045, 9.175, 6.219], [3.696, 1.776, 11.576], [6.815, 3.069, 7.228], [0.403, 8.743, 5.229], [2.076, 5.134, 7.589], [9.358, 0.05, 8.44], [3.682, 5.298, 7.811], [0.218, 3.483, 5.036], [10.279, 6.094, 5.346], [7.656, 1.917, 5.109], [3.653, 4.552, 10.731], [8.942, 8.592, 11.263], [4.327, 7.882, 11.8], [2.246, 1.089, 12.031], [0.621, 7.326, 5.969], [3.969, 5.36, 9.384], [6.632, 4.51, 9.737], [5.666, 0.514, 9.672], [4.372, 9.751, 14.157], [2.228, 7.192, 5.759], [0.04, 8.86, 11.33], [4.264, 2.882, 5.92], [7.805, 0.562, 5.974], [8.265, 0.832, 7.519], [10.005, 2.478, 10.118], [5.983, 2.055, 9.349], [7.607, 4.155, 12.333], [6.435, 10.212, 5.97], [4.238, 3.925, 7.177], [1.067, 6.095, 11.377], [4.31, 6.599, 7.058], [0.912, 6.39, 9.76], [3.308, 7.849, 6.768], [1.007, 2.032, 12.831], [1.108, 7.753, 8.831], [9.968, 0.91, 9.65], [7.058, 3.302, 5.657], [7.792, 9.077, 10.205], [2.463, 5.295, 11.51], [5.545, 3.432, 5.04], [0.199, 7.421, 7.554], [4.928, 4.622, 11.742], [3.458, 7.231, 16.615], [4.974, 5.329, 17.929], [4.227, 3.719, 22.438], [0.345, 3.722, 23.913], [5.494, 9.069, 19.767], [0.192, 9.16, 19.751], [5.642, 5.474, 21.956], [3.113, 5.469, 22.15], [2.787, 0.218, 23.961], [10.083, 7.123, 20.088], [6.89, 1.968, 23.539], [0.577, 5.157, 19.858], [8.364, 5.469, 22.151], [6.891, 8.967, 23.539], [1.6, 8.344, 14.356], [1.791, 3.489, 19.618], [6.656, 6.346, 11.934], [8.036, 7.217, 23.963], [5.596, 3.722, 23.911], [5.64, 1.972, 21.953], [3.188, 3.851, 17.967], [1.642, 8.966, 23.54], [1.832, 8.503, 18.665], [0.552, 7.076, 16.572], [1.641, 5.468, 23.541], [4.228, 7.219, 22.44], [9.843, 4.933, 15.125], [0.409, 1.328, 14.146], [1.641, 1.968, 23.539], [0.346, 0.222, 23.912], [4.649, 3.788, 20.195], [9.478, 3.719, 22.439], [9.478, 7.22, 22.439], [0.345, 7.223, 23.915], [0.391, 1.973, 21.955], [3.637, 1.823, 18.411], [8.712, 0.281, 15.91], [0.658, 6.446, 14.47], [5.688, 5.588, 19.813], [3.114, 8.968, 22.151], [9.372, 9.111, 18.269], [5.402, 7.446, 16.847], [8.037, 0.218, 23.961], [10.17, 2.012, 18.021], [10.203, 3.657, 16.643], [10.063, 5.002, 18.103], [2.786, 7.216, 23.963], [3.113, 1.97, 22.15], [4.236, 0.124, 20.336], [8.363, 8.969, 22.151], [0.442, 1.977, 19.865], [2.787, 3.718, 23.964], [7.53, 5.392, 19.311], [9.477, 0.22, 22.438], [9.6, 0.34, 20.314], [6.376, 4.06, 16.748], [6.663, 0.228, 19.496], [4.226, 0.22, 22.438], [5.595, 0.223, 23.912], [0.392, 5.473, 21.956], [8.363, 1.97, 22.149], [5.595, 7.222, 23.914], [2.821, 10.401, 18.068], [0.392, 8.972, 21.955], [6.556, 7.73, 18.605], [7.176, 6.038, 16.534], [6.892, 5.468, 23.54], [5.642, 8.972, 21.956], [4.614, 7.244, 20.348], [9.803, 3.673, 20.384], [8.037, 3.718, 23.963], [5.25, 1.83, 19.724], [2.189, 5.752, 18.63], [2.485, 5.715, 14.446], [6.359, 2.531, 18.238], [6.396, 9.094, 16.047], [4.463, 2.228, 12.881], [3.372, 2.976, 10.506], [4.478, 9.212, 18.03], [1.737, 3.654, 16.688], [2.809, 9.252, 12.772], [10.453, 9.831, 15.061], [2.015, 7.149, 17.527], [8.156, 0.934, 17.823], [5.587, 7.075, 14.738], [7.849, 5.763, 14.056], [8.212, 3.139, 16.591], [1.672, 10.356, 16.54], [1.537, 0.282, 19.592], [3.792, 4.017, 14.204], [6.24, 4.314, 14.771], [9.332, 7.541, 14.45], [1.894, 3.257, 13.338], [5.814, 8.825, 14.417], [8.681, 6.88, 18.014], [4.414, 3.438, 16.362]]}, "structure_after_r2SCAN": {"cell_angstrom": [10.5, 10.5, 29.0], "elements": "O Si Si O O Si Si O O Si O O Si O O O O O Si O O O O O O O O O Si O O Si O O O Si Si O O O Si O O O Si O O Si O O Si Si Si O Si O O O O Si O O Si Si Si O Si Si O O O O O O Hf O Hf Hf O O O O Hf Hf O Hf O O O O O O Hf Hf O O Hf Hf O O Hf O O Hf Hf O O O O Hf Hf O O Hf O O Hf O O O O O Hf O O Hf O Hf O Hf O O O O Hf O O O Hf O O O O Hf O O O O O O O O Th Th Ge Th O Th O O O Th O O O Ge Th O", "tags": "011101000001011010001111010101010000000011110111101000111001010111011001112211222121221112221211221122122221111211211122121212111222221211221121111111111111111111111111", "positions_angstrom": [[0.079, 10.281, 7.388], [6.519, 4.642, 11.251], [6.06, 7.661, 11.716], [0.679, 3.433, 9.499], [1.404, 2.57, 7.184], [7.078, 3.116, 8.86], [5.028, 10.358, 6.752], [2.867, 2.865, 5.074], [10.083, 4.404, 7.408], [9.795, 4.608, 5.796], [2.537, 8.238, 8.156], [8.578, 2.956, 9.483], [1.362, 2.436, 5.563], [0.424, 9.791, 12.627], [4.341, 0.422, 10.658], [9.0, 10.304, 5.229], [6.671, 7.963, 10.238], [5.268, 10.115, 8.331], [1.043, 3.939, 7.984], [8.203, 4.44, 5.445], [8.602, 9.174, 8.81], [6.87, 8.607, 12.801], [10.343, 2.327, 11.718], [0.654, 9.062, 9.765], [4.459, 1.349, 6.449], [1.4, 7.768, 11.665], [0.972, 0.906, 5.172], [7.011, -0.072, 10.436], [0.024, 10.211, 5.75], [0.076, 5.774, 12.428], [4.045, 9.175, 6.219], [3.589, 1.629, 11.506], [6.815, 3.069, 7.228], [0.403, 8.743, 5.229], [2.076, 5.134, 7.589], [9.358, 0.05, 8.44], [3.682, 5.298, 7.811], [0.218, 3.483, 5.036], [10.279, 6.094, 5.346], [7.656, 1.917, 5.109], [3.628, 4.451, 10.712], [9.069, 8.621, 11.248], [4.48, 7.828, 11.831], [2.171, 0.916, 12.019], [0.621, 7.326, 5.969], [3.976, 5.286, 9.382], [6.601, 4.494, 9.628], [5.664, 0.465, 9.681], [4.672, 9.528, 14.277], [2.228, 7.192, 5.759], [0.171, 8.9, 11.332], [4.264, 2.882, 5.92], [7.805, 0.562, 5.974], [8.265, 0.832, 7.519], [9.995, 2.464, 10.132], [6.013, 2.004, 9.373], [7.63, 3.928, 12.114], [6.435, 10.212, 5.97], [4.238, 3.925, 7.177], [1.144, 6.17, 11.299], [4.31, 6.599, 7.058], [0.872, 6.422, 9.71], [3.308, 7.849, 6.768], [0.989, 1.926, 12.843], [1.099, 7.801, 8.819], [9.956, 0.9, 9.658], [7.058, 3.302, 5.657], [7.857, 9.044, 10.227], [2.465, 5.28, 11.433], [5.545, 3.432, 5.04], [0.199, 7.421, 7.554], [4.931, 4.436, 11.689], [3.742, 6.669, 16.339], [5.156, 4.865, 17.61], [4.426, 3.069, 22.045], [0.544, 3.072, 23.52], [5.806, 8.425, 19.446], [0.405, 8.553, 19.329], [5.842, 4.824, 21.563], [3.312, 4.819, 21.757], [2.986, -0.432, 23.568], [10.27, 6.503, 19.59], [7.09, 1.318, 23.146], [0.702, 4.476, 19.405], [8.563, 4.819, 21.758], [7.091, 8.318, 23.146], [1.675, 7.96, 14.218], [1.905, 2.789, 19.207], [6.689, 6.164, 11.895], [8.235, 6.568, 23.57], [5.795, 3.072, 23.518], [5.839, 1.322, 21.56], [3.41, 3.227, 17.722], [1.841, 8.317, 23.147], [2.172, 7.913, 18.439], [0.922, 6.445, 16.484], [1.841, 4.818, 23.148], [4.427, 6.569, 22.047], [10.019, 4.466, 14.865], [0.405, 1.404, 14.294], [1.84, 1.318, 23.146], [0.545, -0.428, 23.519], [4.865, 3.176, 19.792], [9.678, 3.069, 22.046], [9.677, 6.571, 22.046], [0.544, 6.574, 23.522], [0.59, 1.323, 21.562], [3.878, 1.196, 18.116], [8.726, -0.155, 15.329], [0.88, 6.025, 14.425], [5.978, 4.965, 19.427], [3.313, 8.318, 21.758], [9.789, 8.608, 17.664], [5.675, 6.912, 16.633], [8.236, -0.432, 23.568], [10.314, 1.29, 17.522], [10.469, 2.868, 16.05], [10.324, 4.291, 17.64], [2.985, 6.566, 23.57], [3.312, 1.321, 21.757], [4.459, -0.53, 19.957], [8.562, 8.32, 21.758], [0.512, 1.324, 19.414], [2.987, 3.068, 23.571], [7.66, 4.54, 18.557], [9.676, -0.43, 22.045], [9.77, -0.337, 19.931], [6.673, 3.563, 16.568], [6.903, -0.371, 19.182], [4.426, -0.43, 22.045], [5.794, -0.427, 23.518], [0.592, 4.824, 21.563], [8.563, 1.32, 21.756], [5.794, 6.572, 23.521], [3.12, 9.805, 17.815], [0.591, 8.322, 21.562], [6.945, 7.12, 18.366], [7.385, 5.579, 16.187], [7.091, 4.818, 23.147], [5.841, 8.322, 21.563], [4.857, 6.615, 19.972], [9.927, 3.006, 19.991], [8.237, 3.068, 23.57], [5.484, 1.197, 19.39], [2.482, 5.108, 18.454], [2.695, 5.417, 14.275], [6.596, 1.883, 17.9], [6.765, 8.776, 16.077], [4.446, 1.932, 12.804], [3.288, 2.88, 10.494], [4.759, 8.564, 17.738], [2.05, 3.144, 16.315], [3.033, 9.116, 12.928], [10.612, 9.432, 15.053], [2.41, 6.515, 17.387], [8.158, 0.289, 17.318], [5.902, 6.905, 14.577], [8.004, 5.374, 13.88], [8.413, 2.587, 16.171], [2.055, 9.919, 16.226], [1.708, -0.31, 19.216], [3.93, 3.625, 14.228], [6.337, 4.006, 14.598], [9.459, 7.115, 14.87], [1.95, 3.145, 13.181], [6.174, 8.667, 14.429], [9.1, 6.3, 17.384], [4.738, 2.84, 16.222]]}, "run_times": ["melt and quench of 2 cells with the learned potential PET-MAD, 64 runs (168 atoms): 3,576 to 6,918 s each on 4 vCPUs (AMD EPYC, Intel Xeon).", "r²SCAN relaxation, 127 runs (168 atoms): 183 to 1,219 s each on 16 vCPUs (AMD EPYC, Intel Xeon).", "HSE06 single point, 4 runs (168 atoms): 518 to 1,259 s each on 16 vCPUs (AMD EPYC, Intel Xeon)."]}